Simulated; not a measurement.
{"formula": "Ba4Au2In", "space_group": "Cmmm", "property": "plasma frequency and Fermi velocity", "method": {"name": "r²SCAN", "program": "The DFT code and BoltzTraP2 26.3.1", "known_error": "In our tests on 28 metals, its plasma frequencies missed the measured ones by 13% in the median and were mostly too high, most of all in the magnets Fe and FeSn, at 1.7 and 2.6 times the measured."}, "notes": ["BoltzTraP2 interpolated the bands from 324 irreducible k-points. The sums over the Fermi surface are at 300 K, without spin–orbit coupling. The plasma frequency is Drude's, unscreened. All electrons are taken to have one mean free path λ, which isn't calculated. Correlations that make electrons heavier are left out."], "structure": {"cell": {"a": 8.247, "b": 11.49, "c": 5.696}, "sites": [["Ba", "4e", 0.25, 0.25, 0], ["Ba", "4h", 0.2541, 0, 0.5], ["Au", "4j", 0, 0.249, 0.5], ["In", "2a", 0, 0, 0]], "relaxed_in": "r²SCAN", "starting_structure": "a calculated one from the Alexandria database"}, "values": {"plasma_frequency_eV": 2.86, "rms_fermi_velocity_1e5_m_per_s": 3.72, "resistivity_times_mean_free_path_1e-16_ohm_m2": 24.6, "lowest_plasma_frequency_eV": 2.51, "highest_plasma_frequency_eV": 3.21, "resistivity_times_mean_free_path_along_best_axis_1e-16_ohm_m2": 21.6, "resistivity_times_mean_free_path_along_worst_axis_1e-16_ohm_m2": 29.9}, "ground_state": {"method": "r²SCAN", "program": "dft", "energy_above_hull_meV_per_atom": 60, "magnetic_order": "none"}, "notes_on_the_results": {"notes": ["The plasma frequency is 3.21 eV along a, 2.81 along c and 2.51 along b, with a root mean square of 2.86. On their own k-mesh, these sums have 0.87 states per eV and atom at the Fermi level.", "The resistivity times λ is 21.6 × 10⁻¹⁶ Ω m² along a, 23.8 along c and 29.9 along b, with a harmonic mean of 24.6."]}, "run_times": {"this_property": ["r²SCAN single point with band energies (7 atoms, 192 k-points, bands at 58 k-points): 34 s on 4 vCPUs (Intel Xeon).", "r²SCAN single point with band energies, 4 runs (7 atoms, 192 k-points): from 14 s (bands at 324 k-points) to 28 s (bands at 320 k-points) on 16 vCPUs (Intel Xeon), summing to 82 s.", "BoltzTraP2, band interpolation and Boltzmann transport, 3 runs (7 atoms, 5 bands): from 2 s (58 irreducible k-points) to 3 s (324 irreducible k-points) on 4 vCPUs (AMD EPYC), summing to 8 s.", "Together these used 25 vCPU-minutes."]}}